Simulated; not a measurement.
{"formula": "ZnPtF6", "space_group": "R-3", "property": "point defect", "of": {"defect": "S on F's site"}, "method": {"name": "r²SCAN supercell at one k-point, searched from several starting structures in PBEsol, corrected for its size, and set against HSE06's band edges", "program": "VASP 6.6.1, with our DFT code for the band edges and the permittivity, and pydefect 0.10.1 for the correction", "known_error": "Twenty-four acceptors' levels were 0.26 eV from measured ones on average, and mostly too deep; formation energies were 0.5 eV off for Schottky and Frenkel pairs, nearly all in halides, and a like calculation of neutral oxygen vacancies was 0.8 eV off."}, "notes": ["Charges from +3 to −1 were calculated, in a supercell of 64 atoms whose images lie 9.9 Å apart. There, at one k-point, VASP relaxed 14 defect structures with PBEsol, and then, with r²SCAN, the best at each charge that the defect held. A relaxation stops, often at its first step in the second functional, once it is predicted to gain under 4 meV more in the first or 8 meV in the second, and that gain is counted. One that runs out of steps may have up to 50 meV left. The size correction (after Kumagai and Oba) uses a static permittivity of 5.3 to 6.1 by axis.", "F₂ is taken as no richer than at 1000 K and 1 bar, and all else is at 0 K.", "The remaining notes are on the crystal's structure and ground state.", "In our tests on compounds of Rh, Ir, Pd, Pt or Au with oxygen or a halogen, the gap in r²SCAN was typically 30 to 50% narrower than HSE06's, which may itself be too wide.", "With spin–orbit coupling a gap in r²SCAN is usually too narrow, so it needn't be nearer the real one than the gap without."], "caution": "Some of these results are doubtful; see the notes after them.", "values": {"host_band_gap_eV": 4.36, "stable_charges": [2, 1, 0, -1], "transition_levels": [{"charges": "+2/+1", "above_valence_band_eV": 0.17, "below_conduction_band_eV": 4.19}, {"charges": "+1/0", "above_valence_band_eV": 1.55, "below_conduction_band_eV": 2.81}, {"charges": "0/-1", "above_valence_band_eV": 3.48, "below_conduction_band_eV": 0.88}], "formation_energy_with_fermi_level_at_valence_band_top_eV": {"+2": 1.48, "+1": 1.65, "0": 3.2, "-1": 6.68}, "formation_energy_with_fermi_level_in_mid_gap_eV": 3.2, "growth_for_these_energies": {"favours_the_defect": "most", "chemical_potentials_from_elements_at_0_K_eV": {"S": -1.58, "F": -1.97}, "in_equilibrium_with": ["elemental Pt", "solid ZnF₂ from the Materials Project", "solid SF₆ from the Materials Project"]}, "unpaired_electrons": {"+2": 1, "+1": 2, "0": 1, "-1": 0}, "capture_of_a_carrier": {"charge_before": -1, "captures": "hole", "zero_phonon_line_eV": 3.48, "relaxation_energy_eV": 0.59, "mean_phonon_energy_meV": 36, "huang_rhys_factor": 16.5, "classical_barrier_to_nonradiative_capture_eV": 3.51, "emission_peak_if_radiative_eV": 2.89, "emission_width_at_300_K_eV": 0.44}}, "structure": {"cell": {"a": 4.971, "c": 13.79}, "sites": [["Zn", "3a", 0, 0, 0], ["Pt", "3b", 0, 0, 0.5], ["F", "18f", 0.0084, 0.3556, 0.2488]], "relaxed_in": "r²SCAN", "starting_structure": "a measured one from the Crystallography Open Database"}, "ground_state": {"method": "r²SCAN", "program": "our DFT code", "energy_above_hull_meV_per_atom": 0, "magnetic_order": "none"}, "notes_on_the_results": {"notes": ["Aligned by the mean electrostatic potential, HSE06's valence-band top lies 1.16 eV below r²SCAN's, and its conduction-band bottom 0.57 eV above r²SCAN's, whose gap is 2.62 eV with the supercell's settings. These values leave out spin–orbit coupling, which narrows the ground state's gap by 0.11 eV. Unless it is said below, a deep level stays put while those edges move, so its depth changes by that edge's shift.", "At a charge of −1, it has 1 Zn at 2.21 Å and 1 Pt at 2.22 Å, where F had 1 Pt at 1.95 Å and 1 Zn at 2.02 Å, and lies 0.4 Å off the site. At a charge of 0, with one unpaired electron and 77% of the atoms' spin on one S, it has 1 Pt at 2.20 Å and 1 Zn at 2.28 Å, where F had 1 Pt at 1.95 Å and 1 Zn at 2.02 Å, and lies 0.4 Å off the site. At a charge of +1, with two unpaired electrons and 61% of the atoms' spin on one S, it has 1 Pt at 2.14 Å and 1 Zn at 2.47 Å, where F had 1 Pt at 1.95 Å and 1 Zn at 2.02 Å, and lies 0.4 Å off the site. At a charge of +2, with one unpaired electron and 59% of the atoms' spin on one S and one Pt, it has 1 F at 1.85 Å and 1 Pt at 2.15 Å, where F had 1 Pt at 1.95 Å and 1 Zn at 2.02 Å, and lies 0.5 Å off the site, and one F atom has moved 0.8 Å towards the defect's site.", "At a charge of −1 the defect can capture a hole from the valence-band top, which frees 3.48 eV. The atoms then move, by 2.8 amu^½ Å in mass-weighted distance, and give 0.59 eV to phonons, so the emission peaks at 2.89 eV. Of that relaxation, 0.29 eV is the correction for the cell's size, mostly for the ions' polarisation beyond it. The motion and its forces are only those within the cell. By the forces that set off that motion, the phonons' mean energy is 36 meV, and so the Huang–Rhys factor is 16. That makes the band 0.35 eV wide at half its height in the cold, and 0.44 eV at 300 K. The two states' parabolas cross 3.5 eV up, which is the classical barrier to capture without light. Any error in HSE06's gap passes into these energies. Stiff modes rule the phonons' mean energy, so the Huang–Rhys factor is a lower bound. The hole is taken from its band's edge, though by this method it first traps itself in this crystal, by 0.64 eV, which would lower the zero-phonon line by as much. In our tests in GaN, this method's emission peaks were 0.15 to 0.9 eV too low.", "So near the valence-band top, and at so high a charge, (+2/+1) may not lie in the gap at all, given the error of the correction for the cell's size.", "With the Fermi level at the valence-band top, the formation energy is 4.08 eV at a charge of +3. By these runs that charge is never stable, and in a larger cell the defect may not keep it.", "The size correction reaches 1.8 eV, so the energy at a charge of +2 is less sure. The level (+2/+1) lies inside r²SCAN's own valence band, and would leave the gap if it moved with that edge to HSE06's. By this method, the last hole at a charge of +2 is bound hardly more deeply, if at all, than one that traps itself in the perfect crystal, which gains 0.64 eV with its self-interaction avoided. So it may belong or pass to the host, and that charge may not be stable. By this method, the last electron at a charge of −1 is bound hardly more deeply, if at all, than one that traps itself in the perfect crystal, which gains 1.02 eV with its self-interaction avoided. So it may belong or pass to the host, and that charge may not be stable. Each charge's spin was chosen in PBEsol, at a k-point that splits degenerate levels, so a higher one may be the true one. Only the nearest neighbours are listed, so longer bonds may be left out. In such a compound of Pt, HSE06's gap may be too wide as well as too narrow, and the levels' depths err with it. The edges' error also passes into the formation energies of charged states, and of those with a shallow or localised carrier."]}, "run_times": {"this_property": ["Our DFT code, r²SCAN single point (8 atoms, 98 k-points): 3 s on 4 vCPUs (Intel Xeon).", "Our DFT code, HSE06 single point with band energies (8 atoms, 98 k-points, bands at 1 k-point): 16 s on 16 vCPUs (Intel Xeon).", "Our DFT code, r²SCAN single point with band energies (8 atoms, 6×6×6 k-mesh, bands at 4 k-points): 5 s on 4 vCPUs (Intel Xeon).", "Our DFT code, r²SCAN DFPT Γ-point phonons, permittivity and Born charges with their ground state (8 atoms, 196 k-points): 1.9 min on 16 vCPUs (Intel Xeon).", "pydefect, finite-size charge corrections, 16 runs: 2 s each on 4 vCPUs (AMD EPYC), summing to 32 s.", "Its runs, timed or not, include those on the perfect crystal, and any on an element, but not those behind its hull of competing phases."]}}